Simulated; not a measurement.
{"formula": "Pd2HfAl", "space_group": "Fm-3m", "property": "sound speeds, the Debye temperature, and rough estimates of the thermal conductivity", "method": {"name": "Christoffel's equation for sound, starting from the crystal as relaxed in rev-vdW-DF2", "program": "VASP 6.6.1", "run_in": "rev-vdW-DF2", "by_quantity": ["Debye temperature, longitudinal speed of sound, transverse speed of sound: rev-vdW-DF2, from the elastic constants"], "in_general": "The elastic constants, from strained cells in the ground state's own method, give the speeds and the Debye temperature. Cahill's model gives the conductivity of a glass, and Slack's formula a rough one for the crystal, with no scattering calculated and the anharmonicity guessed from Poisson's ratio. In our test on 51 measured crystals, with r²SCAN's elastic constants, Slack's was typically off by a factor of 2.6, either way. The ground state's own program gives the stresses. Our own scripts fit the elastic constants to them, and apply the published formulas."}, "caution": "Some of these results are doubtful; see the notes after them.", "structure": {"cell": {"a": 6.39}, "sites": [["Pd", "8c", 0.25, 0.25, 0.25], ["Hf", "4a", 0, 0, 0], ["Al", "4b", 0.5, 0.5, 0.5]], "relaxed_in": "rev-vdW-DF2", "starting_structure": "a calculated one from the Materials Project"}, "values": {"longitudinal_sound_speed_of_a_polycrystal_in_km/s": 4.22, "shear_sound_speed_of_a_polycrystal_in_km/s": 1.35, "Debye_mean_of_the_sound_speeds_in_km/s": 1.53, "highest_sound_speed_in_any_direction_in_km/s": 4.26, "lowest_sound_speed_in_any_direction_in_km/s": 1.24, "acoustic_impedance_of_a_polycrystal_in_MRayl": 45.0, "Debye_temperature_from_the_elastic_constants_in_K": 180, "least_lattice_thermal_conductivity_at_300_K_by_Cahill's_model_in_W/(m_K)": 0.56, "lattice_thermal_conductivity_at_300_K_by_Slack's_formula_in_W/(m_K)": null}, "notes_on_the_results": {"notes": ["Sound, from the elastic constants by VASP's rev-vdW-DF2: in a polycrystal 4.22 km/s lengthwise and 1.35 in shear, from a bulk modulus of 164 GPa, a shear modulus of 19.3 GPa and a density of 10.65 g/cm³. Its acoustic impedance is 45.0 MRayl.", "The three waves' speeds in km/s are 4.18, 1.42 and 1.42 along a. Over all directions they range from 1.24 to 4.26.", "Debye temperature: 180 K, from a mean speed of 1.53 km/s, which is over the single crystal's directions and weights the slowest waves most.", "Cahill's model gives 0.56 W/(m K) at 300 K for the conductivity that its lattice would have as a glass, which is roughly the least that it could have.", "In rev-vdW-DF2 it is a metal, whose electrons carry and scatter heat, so Slack's estimate is left out.", "A strain moves atoms by up to 0.07 Å, so a constant may depend on the strain's size."]}, "run_times": {"this_calculation": ["The learned potential PET-OMat, finite-difference Hessian to precondition DFT's relaxation, 3 runs (4 atoms): 1 to 7 s each on 4 vCPUs (Intel Xeon), summing to 15 s.", "VASP, rev-vdW-DF2 relaxation in a fixed cell for the elastic constants, 3 runs (4 atoms, 16×16×16 k-mesh): from 61 s (1 step) to 13 min (5 steps) on 16 vCPUs (AMD EPYC), summing to 22 min.", "VASP, rev-vdW-DF2 single point for the elastic constants (4 atoms, 16×16×16 k-mesh): 57 s on 16 vCPUs (AMD EPYC).", "Together these used 6.2 vCPU-hours."]}}